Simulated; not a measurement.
{"material": "amorphous Si₀.₆Al₀.₄O₁.₈ on monolayer MoS₂", "family": "amorphous insulators on monolayer channels", "design": {"channel": "MoS2", "host": "Si", "guest": "Al", "share": 0.4, "nitrogen": 0}, "what": "one periodic stack of amorphous Si₀.₆Al₀.₄O₁.₈ and monolayer MoS₂, with two interfaces", "formula": "Al18Mo12H8O85S24Si27", "method": "A stack is periodic, with one perfect trigonal prismatic sheet of 12 formula units between the two faces of a film of the insulator. The film was melted and quenched alone by the learned potential PET-MAD, with every mass set to 25 u, and four hydrogens on each face, which extra anions balance (two H₂O in an oxide). Restraints kept it within 21 Å, the anions apart, and each hydrogen on an anion near its face. That potential, with D3's dispersion, laid the sheet on the film and set the stack's height. Then r²SCAN+rVV10 relaxed its atoms for up to about eight steps at Γ, and r²SCAN at one other k-point lined up the sheet and the film's middle by the potentials at their atoms. The insulator's edges are medians over 6 cells of the glass alone, which PET-MAD quenched and r²SCAN relaxed. They are from PBE0 with 1/ε∞ of exact exchange, in one snapshot of PET-MAD's zero-point and 300 K vibrations. The sheet is cut from the 2H crystal, as r²SCAN+rVV10 relaxes that. Its edges are the free sheet's in HSE06, each moved as spin–orbit coupling moves r²SCAN's. The code is our DFT code, but for the crystal, the spin–orbit shifts and the glass's ε∞, which are VASP's.", "check_against_measurements": {"summary": "This method failed its check, against 20 barriers for holes by photoemission on MoS₂ and WS₂ of one or more layers. A change of insulator was 1.31 eV off (root mean square), where 0.5 was allowed and predicting no change gives 1.28. The values were 1.0 eV off, and the worst, one each of TiO₂ and ZnO, 2.5 eV. Three changes of channel on silica were 0.95 eV off, against 0.57. Six conduction edges by internal photoemission were from 0.4 eV too low to 1.4 eV too high. These figures are from before hydrogen was tethered to the anions in the melt. The channel's gap, which the barrier for electrons subtracts, is unchecked, as are the density, the permittivity and the bonds.", "properties": {}}, "caveats": ["The barriers rest on the dipoles of the film's faces, which the potential and the assumed amount of hydrogen set, and the standard errors leave that out. The potential feels no long-range field, and nothing keeps a film unpolarised. So a stack's barriers are for the film's middle, between faces whose own can differ by 2 eV. An insulator that is grown on a sheet may meet it quite differently, and its screening of the sheet's gap isn't included.", "A stack has a gap if r²SCAN gives it over 0.3 eV at its one k-point. The others are averaged in, and the mean is unsound if they are the majority.", "By our own rule, a cell is partly crystallised if its cations' strongest Bragg peak is over half a perfect crystal's. Glassy ones have 0.15 to 0.4 of it, and some lie between.", "The hybrid's gaps of these glasses can miss those of real films by about 2 eV either way. Silica's is 9.9 eV against a measured 8.9 (Afanas'ev and Stesmans, 2000).", "The quick quench leaves defects in some films, such as molecules of water, or silicon with under four anions."], "against_photoemission": "This very pair wasn't compared. In the check's SiO₂ on monolayer MoS₂, the insulator's conduction edge over the channel's valence edge is 1.41 eV above one group's measured value. In the check's SiO₂ on multilayer MoS₂, the insulator's conduction edge over the channel's valence edge is 0.97 eV above one group's measured value. This design may miss by another amount.", "this_stack": {"electron_barrier_ev": 1.842, "hole_barrier_ev": 4.78, "r2scan_gap_at_one_k_point_ev": 2.128}, "mean_of_all_stacks": {"electron_barrier_ev": 2.499, "hole_barrier_ev": 4.121, "percent_with_a_gap": 100.0}, "partly_crystallised": false, "strongest_bragg_peak_of_the_cations": 0.181, "closest_pair_across_without_hydrogen": {"atoms": "S–O", "angstrom": 2.92}, "hydrogens_on_no_anion": 0, "oxygens_with_two_or_more_hydrogens": 0, "silicons_with_under_four_anions": 0, "quench_ps": 13.8, "structure_from_learned_potential": {"lattice_angstrom": [[11.0, 0.0, 0.0], [-5.5, 9.526, 0.0], [0.0, 0.0, 27.977]], "sites_fractional": [["Mo", 0.1681, 0.6703, 0.055], ["S", 0.8343, 0.3365, 0.9996], ["S", 0.8358, 0.3378, 0.1102], ["Mo", 0.3346, 0.0035, 0.0553], ["S", 0.0008, 0.67, 0.9997], ["S", 0.001, 0.6695, 0.1107], ["Mo", 0.1684, 0.1695, 0.0551], ["S", 0.835, 0.8354, 0.0002], ["S", 0.8353, 0.8367, 0.1111], ["Mo", 0.335, 0.5026, 0.0559], ["S", 0.001, 0.1691, 0.9995], ["S", 0.0015, 0.1695, 0.1104], ["Mo", 0.5013, 0.8363, 0.0557], ["S", 0.1693, 0.5031, 0.9999], ["S", 0.168, 0.504, 0.1104], ["Mo", 0.5011, 0.3363, 0.0556], ["S", 0.1677, 0.0022, 0.9997], ["S", 0.1681, 0.0034, 0.1108], ["Mo", 0.6679, 0.6691, 0.0557], ["S", 0.3357, 0.3375, 0.0001], ["S", 0.3345, 0.3358, 0.1111], ["Mo", 0.8348, 0.0024, 0.0552], ["S", 0.5003, 0.6685, 0.0006], ["S", 0.5016, 0.6699, 0.1114], ["Mo", 0.6675, 0.1704, 0.0555], ["S", 0.336, 0.8375, 1.0], ["S", 0.3343, 0.8371, 0.1109], ["Mo", 0.8344, 0.5032, 0.0551], ["S", 0.5008, 0.1702, 0.9998], ["S", 0.5008, 0.17, 0.1111], ["Mo", 0.0016, 0.8362, 0.0555], ["S", 0.6673, 0.5028, 0.9999], ["S", 0.6683, 0.5025, 0.1111], ["Mo", 0.0016, 0.3363, 0.055], ["S", 0.6678, 0.004, 0.0004], ["S", 0.6688, 0.0042, 0.1111], ["O", 0.969, 0.981, 0.4871], ["Al", 0.6235, 0.3231, 0.5103], ["Si", 0.5856, 0.9451, 0.4174], ["O", 0.017, 0.8908, 0.7337], ["O", 0.7493, 0.6811, 0.8631], ["O", 0.8646, 0.0171, 0.7394], ["O", 0.9246, 0.6562, 0.358], ["O", 0.9865, 0.7292, 0.6619], ["Si", 0.4101, 0.5982, 0.7273], ["O", 0.7613, 0.2672, 0.2162], ["Al", 0.1553, 0.4463, 0.5184], ["O", 0.1672, 0.5768, 0.8132], ["O", 0.405, 0.0687, 0.7224], ["Al", 0.1028, 0.053, 0.8614], ["O", 0.0091, 0.8492, 0.5781], ["O", 0.2413, 0.8537, 0.5461], ["O", 0.5062, 0.9611, 0.8803], ["O", 0.7739, 0.3533, 0.6211], ["O", 0.0748, 0.0676, 0.8028], ["Si", 0.8816, 0.7766, 0.3567], ["O", 0.2437, 0.6238, 0.5208], ["Si", 0.9734, 0.7332, 0.72], ["Si", 0.6045, 0.0298, 0.5173], ["Al", 0.0567, 0.279, 0.2633], ["O", 0.6245, 0.4294, 0.466], ["Al", 0.5307, 0.0881, 0.3343], ["O", 0.7112, 0.7055, 0.3493], ["Si", 0.1904, 0.9444, 0.5752], ["O", 0.7614, 0.6496, 0.6036], ["O", 0.4747, 0.5603, 0.5881], ["Si", 0.5605, 0.8507, 0.8752], ["O", 0.8027, 0.1111, 0.6495], ["O", 0.1944, 0.6332, 0.3256], ["Si", 0.9223, 0.6967, 0.6094], ["Al", 0.6779, 0.169, 0.6491], ["O", 0.8148, 0.9847, 0.3214], ["O", 0.4691, 0.6716, 0.6733], ["Al", 0.6046, 0.3703, 0.6213], ["O", 0.4379, 0.485, 0.4963], ["O", 0.5406, 0.589, 0.7481], ["O", 0.4291, 0.6206, 0.3344], ["O", 0.2506, 0.9777, 0.6277], ["O", 0.0421, 0.116, 0.2664], ["O", 0.0306, 0.3277, 0.2069], ["Si", 0.5521, 0.18, 0.748], ["O", 0.5137, 0.5395, 0.4078], ["O", 0.132, 0.1653, 0.7163], ["Al", 0.4122, 0.0034, 0.8393], ["O", 0.8114, 0.899, 0.5502], ["O", 0.4256, 0.1103, 0.375], ["O", 0.1305, 0.7834, 0.2874], ["O", 0.2731, 0.4461, 0.73], ["O", 0.8914, 0.475, 0.28], ["O", 0.5064, 0.9548, 0.6556], ["O", 0.6857, 0.1731, 0.7162], ["Al", 0.0967, 0.2856, 0.5957], ["O", 0.5178, 0.3575, 0.5621], ["Al", 0.7749, 0.8754, 0.4873], ["O", 0.9362, 0.2328, 0.3921], ["O", 0.8191, 0.8817, 0.2336], ["O", 0.0826, 0.3563, 0.4685], ["Si", 0.9939, 0.9889, 0.5468], ["Al", 0.8316, 0.1335, 0.3468], ["O", 0.4794, 0.8721, 0.5273], ["O", 0.101, 0.7062, 0.7412], ["O", 0.5782, 0.8043, 0.4001], ["O", 0.6544, 0.0623, 0.3742], ["O", 0.3542, 0.7065, 0.7449], ["O", 0.588, 0.3393, 0.7446], ["O", 0.4193, 0.9201, 0.3071], ["O", 0.2285, 0.8452, 0.3754], ["Al", 0.6081, 0.6406, 0.6289], ["O", 0.6888, 0.7025, 0.4736], ["Si", 0.2621, 0.686, 0.8555], ["Si", 0.2588, 0.5188, 0.3344], ["O", 0.7077, 0.0803, 0.5628], ["O", 0.5626, 0.1438, 0.5028], ["Si", 0.2197, 0.6991, 0.7714], ["O", 0.537, 0.1236, 0.8017], ["Si", 0.3293, 0.9806, 0.4097], ["Al", 0.6363, 0.5077, 0.7276], ["Si", 0.0901, 0.3022, 0.4156], ["Si", 0.4174, 0.4367, 0.551], ["O", 0.1996, 0.4441, 0.385], ["Si", 0.9091, 0.968, 0.2806], ["Si", 0.0183, 0.0341, 0.7494], ["O", 0.3537, 0.7398, 0.6041], ["O", 0.4103, 0.6987, 0.868], ["Si", 0.3256, 0.7674, 0.5488], ["Si", 0.7719, 0.8368, 0.8736], ["O", 0.9928, 0.3043, 0.7201], ["Al", 0.0809, 0.0168, 0.4333], ["O", 0.2393, 0.3609, 0.5531], ["Si", 0.1389, 0.3138, 0.705], ["O", 0.984, 0.1042, 0.5847], ["Si", 0.5741, 0.5416, 0.4604], ["O", 0.2777, 0.0352, 0.8645], ["O", 0.1393, 0.1875, 0.4169], ["O", 0.1715, 0.0623, 0.5467], ["O", 0.1971, 0.1963, 0.8981], ["O", 0.202, 0.4149, 0.2905], ["Si", 0.2649, 0.8102, 0.3236], ["Al", 0.8386, 0.1453, 0.7144], ["O", 0.9578, 0.8633, 0.3062], ["O", 0.8177, 0.6184, 0.7346], ["Al", 0.3948, 0.0339, 0.663], ["Si", 0.5608, 0.6675, 0.3708], ["Si", 0.7946, 0.3087, 0.272], ["Si", 0.8893, 0.4244, 0.5757], ["O", 0.794, 0.3886, 0.5299], ["O", 0.6601, 0.8341, 0.9163], ["O", 0.9401, 0.8839, 0.4009], ["O", 0.9696, 0.5927, 0.5854], ["O", 0.4396, 0.9329, 0.4332], ["O", 0.9349, 0.9362, 0.8842], ["O", 0.2259, 0.9967, 0.4451], ["O", 0.6517, 0.2277, 0.302], ["Si", 0.4878, 0.8048, 0.6392], ["Al", 0.7849, 0.0023, 0.5972], ["O", 0.1771, 0.6813, 0.9027], ["Al", 0.0026, 0.6097, 0.3146], ["O", 0.0147, 0.3803, 0.5687], ["O", 0.5296, 0.1921, 0.6375], ["O", 0.6431, 0.8314, 0.6212], ["O", 0.1684, 0.3439, 0.6489], ["O", 0.6832, 0.9837, 0.4697], ["O", 0.2924, 0.8233, 0.8165], ["O", 0.8947, 0.2475, 0.2948], ["O", 0.6794, 0.8746, 0.8342], ["O", 0.5912, 0.4863, 0.6631], ["H", 0.1041, 0.4114, 0.1925], ["H", 0.8492, 0.2924, 0.1998], ["H", 0.0823, 0.8417, 0.2908], ["H", 0.8188, 0.9385, 0.2076], ["H", 0.154, 0.2418, 0.9141], ["H", 0.3169, 0.1085, 0.8888], ["H", 0.0805, 0.6573, 0.8994], ["H", 0.6612, 0.6165, 0.8484]]}, "structure_after_r2scan": {"lattice_angstrom": [[11.0, 0.0, 0.0], [-5.5, 9.526, 0.0], [0.0, 0.0, 27.977]], "sites_fractional": [["Mo", 0.1819, 0.6732, 0.0555], ["S", 0.848, 0.3393, 0.9996], ["S", 0.8492, 0.3404, 0.1107], ["Mo", 0.3485, 0.0062, 0.0557], ["S", 0.0148, 0.6731, 0.9997], ["S", 0.0149, 0.6729, 0.1113], ["Mo", 0.1816, 0.1724, 0.0554], ["S", 0.8476, 0.8384, 0.0], ["S", 0.8483, 0.8399, 0.1114], ["Mo", 0.3482, 0.5056, 0.0564], ["S", 0.0149, 0.1725, 0.9995], ["S", 0.0147, 0.172, 0.111], ["Mo", 0.5151, 0.8394, 0.056], ["S", 0.1827, 0.5061, 0.0], ["S", 0.1809, 0.5063, 0.1113], ["Mo", 0.5149, 0.3394, 0.0559], ["S", 0.1818, 0.0059, 0.9996], ["S", 0.1815, 0.0061, 0.1114], ["Mo", 0.6811, 0.6724, 0.0559], ["S", 0.3489, 0.3402, 0.0002], ["S", 0.3477, 0.3381, 0.1119], ["Mo", 0.8479, 0.0059, 0.0553], ["S", 0.5131, 0.6709, 0.0007], ["S", 0.5152, 0.6729, 0.1121], ["Mo", 0.6815, 0.173, 0.0559], ["S", 0.3493, 0.8399, 0.0], ["S", 0.348, 0.8395, 0.1116], ["Mo", 0.8481, 0.5064, 0.0554], ["S", 0.5149, 0.173, 0.9999], ["S", 0.5149, 0.1727, 0.1117], ["Mo", 0.0149, 0.8396, 0.0556], ["S", 0.6809, 0.506, 0.9998], ["S", 0.682, 0.5059, 0.1117], ["Mo", 0.0149, 0.3391, 0.0554], ["S", 0.6809, 0.0069, 0.0003], ["S", 0.6823, 0.0066, 0.1117], ["O", 0.9652, 0.98, 0.4871], ["Al", 0.6176, 0.3187, 0.5095], ["Si", 0.5791, 0.9424, 0.4179], ["O", 0.0131, 0.8936, 0.7236], ["O", 0.7517, 0.6813, 0.8629], ["O", 0.8664, 0.0208, 0.7398], ["O", 0.9175, 0.6545, 0.3574], ["O", 0.9895, 0.7162, 0.6595], ["Si", 0.4083, 0.6012, 0.7269], ["O", 0.7491, 0.2598, 0.2177], ["Al", 0.1523, 0.4452, 0.5186], ["O", 0.168, 0.5809, 0.8123], ["O", 0.4048, 0.0706, 0.7224], ["Al", 0.1024, 0.048, 0.8604], ["O", 0.0065, 0.8492, 0.5784], ["O", 0.238, 0.8538, 0.5462], ["O", 0.5084, 0.9615, 0.8794], ["O", 0.7714, 0.3539, 0.6206], ["O", 0.0736, 0.0438, 0.8007], ["Si", 0.8756, 0.7757, 0.3565], ["O", 0.2394, 0.6227, 0.5212], ["Si", 0.9733, 0.7335, 0.7169], ["Si", 0.5996, 0.0276, 0.5174], ["Al", 0.0501, 0.279, 0.2631], ["O", 0.6214, 0.4282, 0.4659], ["Al", 0.5253, 0.0879, 0.3356], ["O", 0.7053, 0.7053, 0.3491], ["Si", 0.1875, 0.9452, 0.5753], ["O", 0.7603, 0.6527, 0.6046], ["O", 0.4733, 0.5612, 0.5873], ["Si", 0.5622, 0.851, 0.8742], ["O", 0.8001, 0.1111, 0.6494], ["O", 0.1875, 0.632, 0.3264], ["Si", 0.9199, 0.6938, 0.608], ["Al", 0.6755, 0.169, 0.6491], ["O", 0.8098, 0.9848, 0.3231], ["O", 0.4664, 0.6717, 0.6725], ["Al", 0.6007, 0.3693, 0.6213], ["O", 0.4336, 0.4831, 0.496], ["O", 0.5389, 0.5909, 0.7471], ["O", 0.422, 0.6192, 0.3352], ["O", 0.2488, 0.9793, 0.6275], ["O", 0.0352, 0.1156, 0.2666], ["O", 0.023, 0.3299, 0.2077], ["Si", 0.5517, 0.1821, 0.7482], ["O", 0.5099, 0.5379, 0.4077], ["O", 0.1344, 0.1706, 0.7184], ["Al", 0.414, 0.0068, 0.8401], ["O", 0.8078, 0.8986, 0.5502], ["O", 0.42, 0.1086, 0.3767], ["O", 0.1241, 0.7831, 0.2882], ["O", 0.27, 0.4503, 0.7297], ["O", 0.8866, 0.4739, 0.2794], ["O", 0.5042, 0.9558, 0.6551], ["O", 0.6839, 0.1737, 0.7161], ["Al", 0.0932, 0.2848, 0.5958], ["O", 0.5137, 0.3559, 0.5619], ["Al", 0.7717, 0.8739, 0.4872], ["O", 0.9298, 0.2314, 0.3929], ["O", 0.8063, 0.8811, 0.2356], ["O", 0.078, 0.3529, 0.4692], ["Si", 0.9901, 0.9885, 0.5467], ["Al", 0.8247, 0.1338, 0.3473], ["O", 0.476, 0.8693, 0.5278], ["O", 0.101, 0.7131, 0.7416], ["O", 0.5717, 0.8016, 0.4009], ["O", 0.6483, 0.0608, 0.3753], ["O", 0.3529, 0.7109, 0.7434], ["O", 0.5887, 0.3418, 0.7439], ["O", 0.4134, 0.9192, 0.3089], ["O", 0.2215, 0.8432, 0.3764], ["Al", 0.6047, 0.6407, 0.6288], ["O", 0.6843, 0.7006, 0.4742], ["Si", 0.264, 0.6882, 0.8549], ["Si", 0.2517, 0.5177, 0.335], ["O", 0.7027, 0.0792, 0.5629], ["O", 0.5533, 0.1384, 0.5029], ["Si", 0.2202, 0.7046, 0.7712], ["O", 0.5372, 0.1275, 0.802], ["Si", 0.3232, 0.978, 0.4107], ["Al", 0.6349, 0.5098, 0.7269], ["Si", 0.0842, 0.3004, 0.4158], ["Si", 0.414, 0.436, 0.5508], ["O", 0.1932, 0.4436, 0.3858], ["Si", 0.9016, 0.9686, 0.2811], ["Si", 0.018, 0.0313, 0.7477], ["O", 0.3488, 0.7394, 0.6045], ["O", 0.4127, 0.7, 0.8653], ["Si", 0.3214, 0.7664, 0.549], ["Si", 0.7722, 0.8362, 0.8736], ["O", 0.9908, 0.3061, 0.7188], ["Al", 0.0755, 0.0149, 0.4331], ["O", 0.2362, 0.3605, 0.5533], ["Si", 0.1377, 0.3158, 0.7051], ["O", 0.9805, 0.1036, 0.5848], ["Si", 0.5703, 0.5401, 0.4603], ["O", 0.2778, 0.0352, 0.8652], ["O", 0.1333, 0.1855, 0.4165], ["O", 0.168, 0.0627, 0.5467], ["O", 0.1912, 0.1989, 0.8938], ["O", 0.1947, 0.413, 0.2916], ["Si", 0.2582, 0.8093, 0.3245], ["Al", 0.837, 0.1461, 0.7144], ["O", 0.9526, 0.8648, 0.3067], ["O", 0.8169, 0.6217, 0.7321], ["Al", 0.3926, 0.0347, 0.6631], ["Si", 0.555, 0.666, 0.3709], ["Si", 0.7885, 0.3069, 0.2726], ["Si", 0.8841, 0.4209, 0.5743], ["O", 0.7868, 0.3776, 0.5288], ["O", 0.6589, 0.8318, 0.9155], ["O", 0.9336, 0.8807, 0.4016], ["O", 0.9618, 0.5903, 0.5806], ["O", 0.4326, 0.9287, 0.434], ["O", 0.9349, 0.9365, 0.884], ["O", 0.2195, 0.9944, 0.4461], ["O", 0.6479, 0.2281, 0.3041], ["Si", 0.4846, 0.8052, 0.6389], ["Al", 0.7813, 0.0023, 0.5972], ["O", 0.184, 0.6843, 0.9029], ["Al", 0.9967, 0.6082, 0.3143], ["O", 0.0112, 0.3789, 0.5687], ["O", 0.5275, 0.1923, 0.6375], ["O", 0.6394, 0.8315, 0.6206], ["O", 0.1675, 0.341, 0.6488], ["O", 0.6779, 0.9817, 0.47], ["O", 0.2944, 0.8273, 0.8161], ["O", 0.8893, 0.247, 0.2955], ["O", 0.6823, 0.8762, 0.8335], ["O", 0.5869, 0.4855, 0.6625], ["H", 0.0946, 0.4109, 0.1914], ["H", 0.8341, 0.2877, 0.1991], ["H", 0.0754, 0.8412, 0.2912], ["H", 0.8216, 0.9298, 0.2058], ["H", 0.141, 0.2242, 0.9159], ["H", 0.3139, 0.1079, 0.8898], ["H", 0.088, 0.6636, 0.903], ["H", 0.6593, 0.61, 0.8533]]}, "definitions": "The barrier for holes is the channel's valence edge less the insulator's, and that for electrons is the insulator's conduction edge less the channel's. By our own rule, the glass's valence edge passes over one filled level for every 20 anions, which in oxides usually puts it 0.2 to 0.7 eV under the highest, and with nitrogen can put it further. Its conduction edge passes over up to as many empty levels that are spread over fewer than ten atoms.", "run_times": ["r²SCAN and HSE06 on the channel in our DFT code, 2 runs (3 to 12 atoms): 8 to 30 s each on 16 vCPUs (AMD EPYC, Intel Xeon).", "melt, quench and vibrations of the glass with PET-MAD, 6 runs (112 atoms): 2,626 to 3,510 s each on 4 vCPUs (AMD EPYC).", "r²SCAN relaxation of the glass in our DFT code, 6 runs (112 atoms): 91 to 248 s each on 16 vCPUs (AMD EPYC, Intel Xeon).", "levels of the glass in our DFT code, once with HSE06 and twice with dielectric-dependent PBE0, 6 runs (112 atoms): 170 to 353 s each on 16 vCPUs (AMD EPYC, Intel Xeon).", "melt and quench of the film with PET-MAD, 16 runs (138 atoms): 815 to 1,371 s each on 4 vCPUs (Intel Xeon).", "relaxation of the sheet on the film with PET-MAD and D3, 16 runs (174 atoms): 247 to 867 s each on 4 vCPUs (AMD EPYC, Intel Xeon).", "r²SCAN+rVV10 relaxation of the stack in our DFT code, 16 runs (174 atoms): 50 to 108 s each on 16 vCPUs (AMD EPYC, Intel Xeon)."]}